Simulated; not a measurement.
{"formula": "RbCa2Br5", "space_group": "Immm", "property": "effective masses", "method": {"name": "r²SCAN+rVV10 without spin–orbit coupling or phonons, as the bare bands' conductivity masses, averaged over each edge's carriers at 300 K", "program": "The DFT code and BoltzTraP2 26.3.1", "known_error": "We have no test on bands as narrow as its holes', whose masses depend strongly on the functional, and whose real carriers often hop as small polarons, while in our tests the electrons' masses of 12 semiconductors were 8% off HSE06's."}, "notes": ["A carrier's mass is the harmonic mean over directions.", "The distance to the next band is the least at one k-point, among the states within 0.1 eV of the edge.", "Coordinates of k are in the reciprocal axes of the conventional cell.", "The remaining notes are on the crystal's structure and ground state.", "The gap of a halide in r²SCAN+rVV10 is typically 25 to 35% too narrow, by our tests."], "caution": "Some of these results are doubtful; see the notes after them.", "values": {"electron_mass_mₑ": 0.79, "electron_masses_by_direction_mₑ": {"along a": 0.57, "along b": 0.85, "along c": 1.1}, "electron_density_of_states_mass_mₑ": 0.93, "effective_density_of_conduction_states_at_300_K_per_cm3": 2.2e+19, "conduction_bottom_at": "zone-boundary point k = (0, 0, 1)", "distance_to_the_next_conduction_band_eV": 0.19, "hole_mass_mₑ": 6.3, "hole_masses_by_direction_mₑ": {"along a": 3.9, "along b": 9.1, "along c": 9.4}, "hole_density_of_states_mass_mₑ": 8.3, "effective_density_of_valence_states_at_300_K_per_cm3": 6e+20, "valence_top_at": "Γ", "distance_to_the_next_valence_band_eV": 0.09}, "structure": {"cell": {"a": 4.389, "b": 7.396, "c": 15.373}, "sites": [["Rb", "2a", 0, 0, 0], ["Ca", "4j", 0.5, 0, 0.3149], ["Br", "2d", 0.5, 0, 0.5], ["Br", "8l", 0, 0.2623, 0.3453]], "relaxed_in": "r²SCAN+rVV10", "starting_structure": "a calculated one from the Alexandria database"}, "ground_state": {"method": "r²SCAN+rVV10", "program": "dft", "energy_above_hull_meV_per_atom": 32, "magnetic_order": "none"}, "notes_on_the_results": {"notes": ["HSE06 puts the conduction bottom at Γ, so the electrons' masses may differ from these."]}, "run_times": {"this_property": ["r²SCAN+rVV10 single point with band energies, 3 runs (8 atoms, 48 k-points): from 5 s (bands at 1 k-point) to 17 s (bands at 48 k-points) on 4 vCPUs (Intel Xeon), summing to 33 s.", "r²SCAN+rVV10 single point with band energies, 4 runs (8 atoms, 48 k-points): from 9 s (bands at 156 k-points) to 20 s (bands at 320 k-points) on 16 vCPUs (Intel Xeon), summing to 55 s.", "BoltzTraP2, band interpolation and Boltzmann transport (8 atoms, 6 bands, 469 irreducible k-points): 15 s on 4 vCPUs (AMD EPYC).", "Together these used 18 vCPU-minutes."]}}